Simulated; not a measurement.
{"formula": "PaCo2SiC", "space_group": "Cmcm", "property": "electric field gradients and quadrupole couplings", "method": {"name": "r²SCAN", "program": "dft", "known_error": "In our tests on 74 crystals, none a known magnet or with a U, 83 quadrupole couplings lay typically 10% from the measured ones, but small ones can be far off, and in four salts with nearly degenerate d orbitals Fe's Mössbauer splittings were mostly 1.6 to 3 times too large."}, "notes": ["The gradients are for atoms at rest. Vzz is the tensor's principal value of largest size. A coupling is the size of eQVzz/h, for the isotope's tabulated quadrupole moment Q (Stone, IAEA, INDC(NDS)-0833, 2021).", "Spin–orbit coupling is left out, which can move the gradients at and beside Pa. In our tests it moved some heavy elements' by next to nothing, and Bi's in Bi₂Se₃ by over half.", "The gradients are those of the magnetic state, whose order, uneven filling of the orbitals or slight distortion can give a site a gradient or an asymmetry that the structure's symmetry forbids. Where it makes a site's atoms differ, the largest is given. An NQR line leaves out the hyperfine field of that order, which would split it.", "The remaining notes are on the crystal's structure and ground state.", "Few compounds of Pa have been made, so a missing competing phase is likelier than usual.", "r²SCAN puts the magnetic metals Cr, Fe and Co too low in energy beside many of their compounds, so one that has been made can seem unstable, most of all where that element is among its competing phases.", "A non-collinear magnetic order, of which none was calculated, may be lower.", "DFT can miss strong correlation in the 5f bands of protactinium, so the real states at the Fermi level may be quite different.", "r²SCAN can give a metal moments that are too large, or that the real one lacks, and can choose the wrong order."], "caution": "Some of these results are doubtful; see the notes after them.", "structure": {"cell": {"a": 3.656, "b": 10.752, "c": 6.668}, "sites": [["Pa", "4c", 0, 0.4462, 0.25], ["Co", "8f", 0, 0.1676, 0.0534], ["Si", "4c", 0, 0.7237, 0.25], ["C", "4a", 0, 0, 0]], "relaxed_in": "r²SCAN", "starting_structure": "a calculated one from the Alexandria database"}, "values": {"sites": {"Pa": {"Vzz_1e21_V_per_m2": null}, "Co": {"Vzz_1e21_V_per_m2": -1.28, "asymmetry": 0.62, "Vzz_axis": "at 40° to its shortest bond (to C)", "isotope": "59Co", "quadrupole_coupling_size_MHz": 13.0, "highest_NQR_line_MHz": 2.67}, "Si": {"Vzz_1e21_V_per_m2": 1.49, "asymmetry": 0.53}, "C": {"Vzz_1e21_V_per_m2": -0.85, "asymmetry": 0.24}}}, "ground_state": {"method": "r²SCAN", "program": "dft", "energy_above_hull_meV_per_atom": 31, "magnetic_order": "antiferromagnetic", "kind_of_order_is_decided_in_this_method": false}, "notes_on_the_results": {"notes": ["In 10²¹ V/m², Vzz comes out as −22.5 (asymmetry 0.75) at Pa. That isn't given as a value, since the f shell may be partly filled, and this calculation can't be relied on for which of its orbitals are filled.", "By Löwdin's projections, Co's d orbitals hold 7.83 electrons, and dxy + dx²−y² − (dxz + dyz)/2 − dz² is +0.10, with z along the axis of Vzz. These counts move charge from anions to cations, so they compare only between sites with like neighbours, and to about 0.03 electron. A positive imbalance makes Vzz more positive, but uneven p orbitals, which aren't counted, often outweigh it.", "At Si and C, a coarser mesh of k-points may change the gradient by up to a quarter, or by 0.04 × 10²¹ V/m² where it is small.", "The remaining notes are on the crystal's structure and ground state.", "The magnetic order is undecided, since the lowest states are too close to rank with confidence."]}, "run_times": {"this_property": ["r²SCAN single point with electric field gradients, 2 runs (20 atoms, spin-polarised): 2.3 min (350 k-points) and 5.0 min (720 k-points) on 16 vCPUs (Intel Xeon).", "r²SCAN single point (20 atoms, 400 k-points, spin-polarised): 2.0 min on 16 vCPUs (Intel Xeon).", "Together these used 2.5 vCPU-hours."]}}